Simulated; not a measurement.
{"formula": "Bi2CoSnO6", "space_group": "P2_1/c", "property": "dielectric response", "method": {"name": "r²SCAN+U (U = 2.3 eV on Co) finite displacements for the vibrations and the Born charges, by forces and Berry phases, and PBEsol+U (U = 3.32 eV on Co) perturbation theory for the electronic permittivity, at 0 K, in its magnetic order and averaged over that order's domains", "program": "dft", "known_error": "In our tests on magnetic insulators, nearly all with a U, PBEsol's electronic permittivity on its own structures was typically 17% above the measured one (17 crystals, whose mean errors ran from 5 to 40%), and in CrN, where it stood in as it does here, both permittivities were about 35% above those of one measured film."}, "notes": ["The indices and the reflectance, at normal incidence, hold well below the gap and above the vibrations, and the polarisability is by Clausius and Mossotti's relation. A single permittivity is a mean over directions, and the single index and the reflectance follow from the mean electronic permittivity. The principal indices are listed lowest first, and the birefringence is their spread.", "Tensors have x along a and y in the plane of a and b, and a Born tensor is that of the atom at its site's listed position, with a row for each direction of the field. An element's sites are numbered in the structure's order.", "The listed frequencies are harmonic, at Γ and transverse, with each degenerate set given once. Stability away from Γ wasn't calculated.", "The values leave out spin–orbit coupling.", "The remaining notes are on the crystal's structure and ground state.", "In our tests on oxides, the gap in r²SCAN with a U missed measured ones by 0.5 eV on average, and was about as often too wide as too narrow.", "With spin–orbit coupling a gap in r²SCAN+U is usually too narrow, so it needn't be nearer the real one than the gap without.", "r²SCAN+U can choose the wrong magnetic order, or give one to a crystal that really has none."], "caution": "Some of these results are doubtful; see the notes after them.", "values": {"static_permittivity": null, "electronic_permittivity": 6.73, "ionic_permittivity": null, "refractive_index": 2.59, "principal_refractive_indices": [2.563, 2.6, 2.617], "birefringence": 0.055, "reflectance_below_the_gap": 0.197, "electronic_polarisability_Å3_per_formula_unit": 20.1, "static_permittivity_tensor": null, "electronic_permittivity_tensor": [[6.79, 0, 0.04], [0, 6.57, 0], [0.04, 0, 6.82]], "born_charges_e": [{"site": "Bi", "mean": 4.84, "tensor": [[4.86, 0.63, 0.07], [0.05, 4.65, -0.06], [-0.06, -0.02, 5.0]]}, {"site": "Co", "mean": 2.41, "tensor": [[2.31, -0.02, 0.26], [0.22, 2.54, 0.13], [0, -0.05, 2.38]]}, {"site": "Sn", "mean": 4.21, "tensor": [[4.25, -0.12, -0.4], [0.62, 4.29, -0.21], [0.49, -0.05, 4.09]]}, {"site": "O1", "mean": -2.77, "tensor": [[-2.63, -0.34, -0.01], [-0.33, -2.69, -0.18], [-0.04, -0.27, -2.98]]}, {"site": "O2", "mean": -2.75, "tensor": [[-2.35, 0.32, -0.21], [0.18, -3.0, -0.35], [-0.23, -0.49, -2.91]]}, {"site": "O3", "mean": -2.63, "tensor": [[-3.16, 0.76, 0.21], [0.83, -2.38, 0.01], [0.08, 0.05, -2.34]]}], "infrared_active_frequencies_cm-1": [41, 59, 79, 80, 126, 127, 134, 136, 154, 184, 194, 199, 203, 210, 214, 225, 234, 249, 251, 256, 282, 319, 350, 362, 395, 450, 456, 498, 500, 520, 532, 535, 541], "permittivity_that_each_adds": null, "other_optical_frequencies_cm-1": [56, 77, 78, 106, 110, 122, 209, 224, 243, 248, 269, 278, 326, 333, 374, 388, 393, 397, 422, 433, 495, 545, 593, 599], "highest_polar_longitudinal_frequency_cm-1": 592}, "structure": {"cell": {"a": 5.52, "b": 5.895, "c": 9.603, "beta": 124.59}, "sites": [["Bi", "4e", 0.2408, 0.0475, 0.751], ["Co", "2a", 0, 0, 0], ["Sn", "2d", 0.5, 0, 0.5], ["O", "4e", 0.1361, 0.1825, 0.4506], ["O", "4e", 0.2743, 0.696, 0.4475], ["O", "4e", 0.3668, 0.0367, 0.2507]], "relaxed_in": "r²SCAN+U (U = 2.3 eV on Co)", "starting_structure": "a calculated one from the Alexandria database"}, "ground_state": {"method": "r²SCAN+U", "program": "dft", "energy_above_hull_meV_per_atom": 50, "magnetic_order": "antiferromagnetic"}, "notes_on_the_results": {"notes": ["Perturbation theory here doesn't take r²SCAN with spin, so the electronic permittivity is PBEsol+U's, on the same structure. HSE06 gave no electronic permittivity. The electrons did not reach self-consistency. So PBEsol stood in for HSE06, with a U of 3.32 eV on Co. In our tests PBEsol+U's value was 8 to 34% above HSE06's in seven magnets, and 81% in one with a narrow gap, so it doesn't compare well with another crystal's in HSE06.", "The static permittivity is too unsure to count as a result. It rests on a polar vibration so soft, at 41 cm⁻¹, that a small error in the forces would change it by more than a fifth. As calculated, the static permittivity would be 38.3 along b, and from 38.6 to 309 in the plane of a and c, with a mean of 129. The polar vibrations' mean frequency, weighted by what each adds and taken over inverse squares, is only roughly 46 cm⁻¹.", "The lowest optical vibration's kinetic energy is 57% O, 28% Bi and 11% Sn, and the highest one's 100% O.", "The structure's symmetry forbids piezoelectricity.", "A comparison in PBEsol, with a U of 3.32 eV on Co, on the crystal relaxed again, gave no result. One of its runs stopped before its end. That relaxation, and any run in PBEsol with phonons or Berry phases, count in this record's times, but not in its values.", "The remaining notes are on the crystal's structure and ground state.", "The ground state's band edges weren't searched for again with spin–orbit coupling, so its gap with that may be too wide."]}, "run_times": {"this_property": ["r²SCAN+U finite-difference Γ-point phonons with their ground state (40 atoms, 16 k-points, spin-polarised): 35 min on 16 vCPUs (AMD EPYC).", "r²SCAN+U single point with Berry-phase polarisation, 61 runs (40 atoms, 3×3×3 k-mesh, spin-polarised): 21 s to 1.9 min each on 16 vCPUs, summing to 56 min.", "HSE06 single point, with its SCF unconverged, 2 runs (40 atoms, 8 k-points, spin-polarised): 5.3 to 9.5 min each on 16 vCPUs (AMD EPYC).", "PBEsol+U single point, 4 runs (40 atoms, spin-polarised): from 16 s (16 k-points) to 36 s (90 k-points) on 16 vCPUs, summing to 1.7 min.", "PBEsol+U search for the lowest filling of the orbitals (40 atoms, 8 k-points, spin-polarised, light settings): 3.1 min on 16 vCPUs (AMD EPYC).", "PBEsol+U single point with band energies, 6 runs (40 atoms, spin-polarised): from 39 s (90 k-points, bands at 17 k-points) to 93 s (80 k-points, bands at 77 k-points) on 16 vCPUs, summing to 7.2 min.", "PBEsol+U DFPT permittivity and Born charges with their ground state (40 atoms, 32 k-points, further k-points of its own for the field's response, spin-polarised): 10 min on 16 vCPUs (AMD EPYC).", "PBEsol+U relaxation (40 atoms, 16 k-points, spin-polarised, 6 steps): 26 s on 16 vCPUs (AMD EPYC).", "PBEsol+U DFPT Γ-point phonons, permittivity and Born charges with their ground state, unfinished (40 atoms, 36 k-points, spin-polarised): 20 h on 16 vCPUs (Intel Xeon).", "Together these used 354 vCPU-hours."]}}